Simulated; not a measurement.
{"formula": "BaSrAu2P2", "space_group": "P-3m1", "property": "optical response and colour of a metal", "method": {"name": "r²SCAN", "program": "dft", "known_error": "In our tests on 21 metals, its reflectance near 633 nm missed the measured one by 4 percentage points in the median, but by 19 to 28 in copper, TiN and AuAl₂, and in an earlier test by 38 in VN."}, "notes": ["The spectrum is that of independent particles, without local fields or spin–orbit coupling. The free electrons' damping isn't calculated, but taken as 0.1 eV. The transitions between bands are smeared by 0.1 eV, and their lifetimes, which would smooth peaks and dips, are left out.", "A reflectance is a flat surface's at normal incidence, and the colour is that of its mirror reflection in daylight. They and ε are means over polarisations. The film is free-standing and has that mean ε, and the sunlight is AM1.5G. The sphere is far smaller than the wavelength, and a value for a range is a mean over photon energy.", "r²SCAN puts the filled d bands of Au too high, so any transitions from them begin too low, in a true metal by some tenths of an eV."], "caution": "Some of these results are doubtful; see the notes after them.", "values": {"unscreened_plasma_energy_of_free_electrons_eV": null, "polarisation_of_plasmon_and_onset": "none, as they are those of the mean ε", "lowest_plasmon_eV": null, "interband_onset_eV": null, "reflectance_percent": {"450 nm": 43, "550 nm": 41, "633 nm": 39, "650 nm": 39}, "permittivity_at_633_nm": {"ε1": 12, "ε2": 10}, "interband_ε2": {"0.5 eV": 14, "0.75 eV": 12, "1 eV": 6.9, "1.25 eV": 5.6, "1.5 eV": 5.6, "2 eV": 11, "3 eV": 10, "5 eV": 7.4}, "colour_CIELAB": {"L*": 70, "a*": 0, "b*": -1, "C*": 1}, "sunlight_absorbed_by_an_opaque_piece_percent": 62, "daylight_through_a_10_nm_film_percent": 33, "width_of_hyperbolic_range_eV": 0.0, "absorption_of_a_small_sphere_in_water_um2_per_um3": {"400 to 700 nm": 12, "700 to 1350 nm": 3.0}, "mean_interband_ε2_from_800_to_2500_nm": 8.7}, "structure": {"cell": {"a": 4.387, "c": 8.793}, "sites": [["Ba", "1a", 0, 0, 0], ["Sr", "1b", 0, 0, 0.5], ["Au", "2d", "1/3", "2/3", 0.2638], ["P", "2d", "1/3", "2/3", 0.7403]], "relaxed_in": "r²SCAN", "starting_structure": "a calculated one from the Open Quantum Materials Database"}, "ground_state": {"method": "r²SCAN", "program": "dft", "energy_above_hull_meV_per_atom": 1, "magnetic_order": "none"}, "notes_on_the_results": {"notes": ["In this method it is a semimetal, whose few free carriers depend on how the Fermi level is smeared. Their plasma energy comes out about 1.1 eV (1.3 across c and 0.4 along c), which is too rough to count as a value, and the plasmon gets none either.", "Up to 8 eV, the mean ε₂ of the transitions between bands has local peaks of 15 at 0.6 eV and 14 at 2.7 eV. It is already over 1 at 0.3 eV, the lowest energy that is looked at, so no onset is given.", "At 633 nm, depending on the polarisation, it reflects 41% across c and 34% along c, a contrast of 7 points.", "The absorption of a small sphere of it in water has no strong, clear peak between 0.5 and 5 eV, but rises to 56 μm² per μm³ by 5 eV. The sphere's plasmon needs ε₁ near −3.5 and a small ε₂.", "From 4.74 eV to 6.83 eV, ε₁ is negative for one polarisation and positive for another, and that is the widest of several such stretches. But to count as hyperbolic it has to be larger in size than ε₂ in both, and no such range is 0.05 eV wide. Within that stretch it comes nearest at 5.81 eV, where ε is −1.5 + 5.7i across c and 1.8 + 7.1i along c."]}, "run_times": {"this_property": ["r²SCAN single point with independent-particle optics (6 atoms, 500 k-points, 52 empty bands, k·p interpolation between the k-points): 16 min on 4 vCPUs (AMD EPYC)."]}}